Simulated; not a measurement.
{"formula": "Sr2Ge3O8", "space_group": "C2/m", "property": "point defect", "of": {"defect": "Sb on Ge's site", "site": ["Ge", "4h", 0, 0.2639, 0.5]}, "method": {"name": "DD-RSH-CAM supercell at one k-point, with the atoms held where r²SCAN left them after a search in PBEsol, and corrected for its size", "program": "VASP 6.6.1, with our DFT code for the band gap and the permittivities, and pydefect 0.10.1 for the correction", "known_error": "Seventeen donors' levels were 0.19 eV from measured ones on average, but the six deeper than 0.1 eV were 0.4 off and the worst 1.7."}, "notes": ["Charges from +1 to −1 were calculated, in a supercell of 78 atoms whose images lie 9.9 Å apart. There, at one mean-value k-point, away from Γ, VASP relaxed twelve defect structures with PBEsol, and then, with r²SCAN, the best at each charge that the defect held. A relaxation stops, often at its first step in the second functional, once it is predicted to gain under 4 meV more in the first or 8 meV in the second, and that gain is counted. One that runs out of steps may have up to 50 meV left. The size correction (after Kumagai and Oba) uses a static permittivity of 8.1 to 15.4 by axis. Of two sites it is on the one that is lowest at a charge of +1, by 0.21 eV in PBEsol. Its other charges were started only there, and on another site its levels may differ.", "VASP then ran DD-RSH-CAM on four of the defect's structures and on the perfect cell, with the atoms held. Those are the states that were stable in r²SCAN or might become so, and the hybrid hasn't tested any other charge. The valence-band top is the perfect cell's highest level, moved by r²SCAN's step from its k-point to the true top, and the gap of 6.5 eV is DD-RSH-CAM's by our DFT code. DD-RSH-CAM's share of exact exchange falls from 100% at short range to 29% at long range, which is the inverse of the crystal's electronic permittivity, and is half way between at 0.3 Å.", "Only the nearest neighbours are listed, so longer bonds may be left out.", "In our tests on nine oxides of Zn, Cd or main-group metals, DD-RSH-CAM's gap was always wider than the measured one, by 0.7 eV on average. So this gap may be too wide, and levels may lie nearer one edge or both than is given.", "The remaining notes are on the crystal's structure and ground state.", "The gap in r²SCAN is typically 20 to 30% too narrow, by our tests."], "caution": "Some of these results are doubtful; see the notes after them.", "structure": {"cell": {"a": 11.768, "b": 5.973, "c": 4.969, "beta": 109.83}, "sites": [["Sr", "4i", 0.2778, 0, 0.8312], ["Ge", "2a", 0, 0, 0], ["Ge", "4h", 0, 0.2639, 0.5], ["O", "4i", 0.0936, 0, 0.3969], ["O", "4i", 0.3983, 0, 0.5256], ["O", "8j", 0.0904, 0.218, 0.8828]], "relaxed_in": "r²SCAN", "starting_structure": "a calculated one from the Alexandria database"}, "values": {"host_band_gap_eV": 6.47, "stable_charges": [1, -1], "transition_levels": [{"charges": "+1/-1", "above_valence_band_eV": 5.38, "below_conduction_band_eV": 1.09}]}, "ground_state": {"method": "r²SCAN", "program": "our DFT code", "energy_above_hull_meV_per_atom": 51, "magnetic_order": "none"}, "notes_on_the_results": {"notes": ["As the Fermi level rises through the gap, the defect's charge goes from +1 to −1. (+1/−1) lies 5.38 eV above the valence-band top and 1.09 eV below the conduction-band bottom. It takes more than one electron at once (negative U), and there the charge 0 lies 0.47 eV higher.", "Counting from the valence-band top, the study from r²SCAN's energies, in HSE06's gap of 4.7 eV, has (+1/0) at 3.62 eV; (0/−1) unsettled at 4.04 eV. That puts (+1/0) 1.04 eV below HSE06's conduction-band bottom. That study's energy at a charge of 0 isn't plain r²SCAN's, whose self-interaction tends to spread a carrier. The trapped electron's energy is taken from its orbital, as calculated in the same structure without that carrier. Not all of that study's levels are settled.", "At a charge of +1, it has 6 O at 1.96 to 2.07 Å, where Ge had 6 O at 1.86 to 2.08 Å. At a charge of −1, it has 5 O at 2.03 to 2.36 Å, where Ge had 6 O at 1.86 to 2.08 Å (of which 1 O is now 2.58 Å away), and lies 0.4 Å off the site, and 2 O atoms have moved 0.6 to 0.7 Å away from the defect's site.", "At a charge of −1, DD-RSH-CAM leaves a force of 1.3 eV/Å, net of any in the perfect cell, on an atom, so that state might gain up to some tenths of an eV by relaxing. With self-interaction taken out, the study in r²SCAN traps an electron 1.04 eV from the conduction-band bottom, at a charge of 0. Methods can differ by half an eV or more on such a carrier, even on one structure."]}, "run_times": {"this_property": ["Our DFT code, r²SCAN DFPT permittivity and Born charges with their ground state (13 atoms, 60 k-points, further k-points of its own for the field's response): 11 s on 16 vCPUs (AMD EPYC).", "Our DFT code, RPA@r²SCAN dielectric matrix at one q-point with its ground state (13 atoms, 4 k-points, 685 empty bands, 150 eV screening cutoff): 15 s on 16 vCPUs (Intel Xeon).", "Our DFT code, DD-RSH-CAM single point (13 atoms, 32 k-points): 27 s on 16 vCPUs (Intel Xeon).", "Our DFT code, DD-RSH-CAM's screened stand-in single point with band energies (13 atoms, 32 k-points, bands at 2 k-points): 33 s on 16 vCPUs (Intel Xeon).", "Our DFT code, r²SCAN single point (13 atoms, 60 k-points): 10 s on 4 vCPUs (Intel Xeon).", "Our DFT code, HSE06 single point with band energies (13 atoms, 32 k-points, bands at 2 k-points): 39 s on 16 vCPUs (Intel Xeon).", "Our DFT code, r²SCAN single point with band energies (13 atoms, 135 k-points, bands at 4 k-points): 15 s on 4 vCPUs (Intel Xeon).", "Our DFT code, r²SCAN DFPT Γ-point phonons, permittivity and Born charges with their ground state (13 atoms, 60 k-points, further k-points of its own for the field's response): 25 s on 16 vCPUs (AMD EPYC).", "pydefect, finite-size charge corrections, 19 runs: 2 to 4 s each on 4 vCPUs, summing to 44 s.", "Its runs, timed or not, include those on the perfect crystal, and the semilocal search for the defect's structures."]}}